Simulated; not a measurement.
{"formula": "Y5Ru2Sb", "space_group": "I4/mcm", "property": "plasma frequency and Fermi velocity", "method": {"name": "r²SCAN", "program": "The DFT code and BoltzTraP2 26.3.1", "known_error": "In our tests on 28 metals, its plasma frequencies missed the measured ones by 13% in the median and were mostly too high, most of all in the magnets Fe and FeSn, at 1.7 and 2.6 times the measured."}, "notes": ["BoltzTraP2 interpolated the bands from 148 irreducible k-points. The sums over the Fermi surface are at 300 K, without spin–orbit coupling. The plasma frequency is Drude's, unscreened. All electrons are taken to have one mean free path λ, which isn't calculated. Correlations that make electrons heavier are left out."], "structure": {"cell": {"a": 7.713, "c": 13.535}, "sites": [["Y", "4c", 0, 0, 0], ["Y", "16l", 0.1576, 0.6576, 0.1348], ["Ru", "8h", 0.3614, 0.8614, 0], ["Sb", "4a", 0, 0, 0.25]], "relaxed_in": "r²SCAN", "starting_structure": "a calculated one from the Alexandria database"}, "values": {"plasma_frequency_eV": 2.31, "rms_fermi_velocity_1e5_m_per_s": 2.47, "resistivity_times_mean_free_path_1e-16_ohm_m2": 25.1, "lowest_plasma_frequency_eV": 2.14, "highest_plasma_frequency_eV": 2.61, "resistivity_times_mean_free_path_along_best_axis_1e-16_ohm_m2": 19.6, "resistivity_times_mean_free_path_along_worst_axis_1e-16_ohm_m2": 29.3}, "ground_state": {"method": "r²SCAN", "program": "dft", "energy_above_hull_meV_per_atom": 31, "magnetic_order": "none"}, "notes_on_the_results": {"notes": ["The plasma frequency is 2.14 eV in the ab plane and 2.61 along c, with a root mean square of 2.31. On their own k-mesh, these sums have 0.84 states per eV and atom at the Fermi level.", "The resistivity times λ is 29.3 × 10⁻¹⁶ Ω m² in the ab plane and 19.6 along c, with a harmonic mean of 25.1."]}, "run_times": {"this_property": ["r²SCAN single point with band energies, 5 runs (16 atoms, 5×5×5 k-mesh): from 8 s (bands at 27 k-points) to 38 s (bands at 320 k-points) on 16 vCPUs (AMD EPYC), summing to 1.9 min.", "BoltzTraP2, band interpolation and Boltzmann transport, 3 runs (16 atoms, 8 bands): from 3 s (27 irreducible k-points) to 4 s (148 irreducible k-points) on 4 vCPUs (AMD EPYC), summing to 10 s.", "Together these used 30 vCPU-minutes."]}}